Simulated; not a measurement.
{"formula": "CaMg2Bi2", "space_group": "P-3m1", "property": "electronic permittivity and Born charges", "method": {"name": "HSE06 perturbation theory, with the ions held, on the structure from r²SCAN+rVV10", "program": "dft", "known_error": "In our tests of HSE06 on 19 crystals without moments, the electronic permittivity was typically 2% from the measured one, and at worst 35% too low."}, "notes": ["The indices and the reflectance, at normal incidence, hold well below the gap and above the vibrations, and the polarisability is by Clausius and Mossotti's relation. A single permittivity is a mean over directions, and the single index and the reflectance follow from the mean electronic permittivity. The principal indices are listed lowest first, and the birefringence is their spread.", "Tensors have x along a and y in the plane of a and b, and a Born tensor is that of the atom at its site's listed position, with a row for each direction of the field.", "The structure's stability wasn't tested in HSE06.", "The remaining notes are on the crystal's structure and ground state.", "The ground state's two gaps alone don't show whether spin–orbit coupling has inverted the bands.", "Without spin–orbit coupling, the gap in r²SCAN+rVV10 of a compound of Pb, Bi or Po can be far wider than the real one, as it is in PbTe and Bi₂Te₃.", "With spin–orbit coupling a gap in r²SCAN+rVV10 is usually too narrow, unless the bands are inverted, so it needn't be nearer the real one than the gap without."], "caution": "Some of these results are doubtful; see the notes after them.", "values": {"electronic_permittivity": 10.9, "refractive_index": 3.31, "principal_refractive_indices": [3.28, 3.28, 3.356], "birefringence": 0.076, "reflectance_below_the_gap": 0.287, "electronic_polarisability_Å3_per_formula_unit": 27.2, "electronic_permittivity_tensor": [[10.8, 0, 0], [0, 10.8, 0], [0, 0, 11.3]], "born_charges_e": [{"site": "Ca", "mean": 2.55, "tensor": [[2.43, 0, 0], [0, 2.43, 0], [0, 0, 2.79]]}, {"site": "Mg", "mean": 1.77, "tensor": [[1.82, 0, 0], [0, 1.82, 0], [0, 0, 1.66]]}, {"site": "Bi", "mean": -3.04, "tensor": [[-3.04, 0, 0], [0, -3.04, 0], [0, 0, -3.05]]}]}, "structure": {"cell": {"a": 4.735, "c": 7.652}, "sites": [["Ca", "1a", 0, 0, 0], ["Mg", "2d", "1/3", "2/3", 0.3715], ["Bi", "2d", "1/3", "2/3", 0.7591]], "relaxed_in": "r²SCAN+rVV10", "starting_structure": "a measured one from the Crystallography Open Database"}, "ground_state": {"method": "r²SCAN+rVV10", "program": "dft", "energy_above_hull_meV_per_atom": 0, "magnetic_order": "none"}, "notes_on_the_results": {"notes": ["Where the gap without exact exchange is narrow or closed, as it is here, HSE06's electronic permittivity can be far off.", "Spin–orbit coupling more than halves the gap in r²SCAN+rVV10, so these values, which leave it out, may be far off."]}, "run_times": {"this_property": ["HSE06 single point (5 atoms, 75 k-points): 10 s on 16 vCPUs (AMD EPYC).", "HSE06 DFPT permittivity and Born charges with their ground state (5 atoms, 75 k-points, 1,568-point k-mesh for the field's response in a reduced basis, 18-point k-mesh for the exact exchange in that response): 8.5 min on 32 vCPUs (AMD EPYC).", "Together these used 4.6 vCPU-hours."]}}